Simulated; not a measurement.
{"reaction": "GaMe2Cl + H2O → GaMeCl(OH) + CH4", "what": "Exchange of Me in chlorodimethylgallium with H2O, in the gas", "ligands": {"Me": "methyl", "OH": "hydroxo"}, "about": "Each species is calculated as one uncharged molecule in vacuum, in its lowest form found, whatever its form in a real solid, liquid or vapour. Molecules are chosen to fill series, and some have never been made.", "series": ["Exchange of Me in MMe2Cl with H2O, in the gas", "Exchange of Me in GaMe2Z with H2O, in the gas", "Exchange of Me in GaMe2Cl with a co-reactant, in the gas"], "method": {"program": "Our DFT code, in Gaussian basis sets, with all electrons and scalar relativity (X2C).", "structures": "Shapes, conformers and spins were searched with the learned potential OrbMol-v2. The lowest few of each spin were then relaxed in PBE0-D3(BJ), which also gave the harmonic vibrations. That used x2c-TZVPPall on C and H, and the energies' basis on other atoms.", "energies": "Single points on those structures, each with a search for lower electronic states, in x2c-TZVPPall (quadruple zeta from K on) with added diffuse functions, and with no counterpoise correction. Open shells are unrestricted, and so is a singlet where that lowers it. Each species has the spin that is lowest in ωB97M-V, which is the main method. ωB97M(2) is a double hybrid.", "CCSD(T)": "On restricted Hartree–Fock orbitals, in x2c-TZVPPall, plus MP2's change on going to x2c-QZVPPall with added diffuse functions. Hf to Hg instead have cc-pwCVTZ-PP and cc-pwCVQZ-PP, with core potentials. The valence is correlated, with any shells just under it, and the rest is frozen. It isn't extrapolated to a complete basis.", "ωB97M-V in PySCF": "A repeat in a second code, PySCF, on the same structures, in def2-TZVPPD, which has core potentials beyond Kr and otherwise no relativity.", "thermal_terms": "An ideal gas at 1 bar, of rigid rotors with PBE0-D3(BJ)'s unscaled harmonic vibrations. The entropy of modes under about 100 cm⁻¹ is damped by Grimme's formula. Only one conformer counts, so entropies and free energies of floppy molecules are rough. All the methods share these terms, and the spin–orbit shift.", "charges_and_bond_orders": "Intrinsic charges and spin populations come from our DFT code's own form of intrinsic atomic orbitals, and bond orders are Wiberg–Mayer indices in similar orbitals.", "spin_orbit_coupling": "Only degenerate radicals' first-order lowering is counted, from their PBE0 orbitals, or for a free atom from our DFT code's built-in PBE atom."}, "check_against_measurements": "This reaction counts as unchecked, as the check had too few cases like it. On 30 measured exchange enthalpies (nearly all the mean, per ligand, of replacing all of a centre's halides, methyls or hydrides with HF or water), ωB97M-V is off by a mean of 5 kJ/mol (11%), and passes the marks that were set beforehand.", "check_of_the_search": "Of 139 random reactions that were searched again, with 2.5 times the effort and other random starts, 0 of 263 species and 2 of 32 saddles came out over 4 kJ/mol lower. The largest fall in a barrier was 41 kJ/mol (13%). The reaction enthalpies moved by a mean of 0.1 kJ/mol (0.04%). That leaves out 1 whose repeat hadn't ended.", "products_less_reactants": {"enthalpy_at_298_K_kJ_per_mol": {"ωB97M-V": -68.6, "PBE0-D3(BJ)": -65.9, "r²SCAN-D4": -75.7, "ωB97M(2)": -73.0, "CCSD(T)": -70.6, "ωB97M-V in PySCF": -71.3}, "agreement": "The 6 values agree on its sign. They span 10 kJ/mol, or 14% of ωB97M-V's.", "its_parts_kJ_per_mol": {"ωB97M-V electronic energy": -70.3, "spin–orbit shift": 0.0, "PBE0-D3(BJ) zero-point energy": 3.9, "heating to 298 K": -2.2}, "PBE0-D3(BJ)_entropy_at_298_K_J_per_mol_K": -14, "ωB97M-V_Gibbs_energy_at_1_bar_kJ_per_mol": {"298 K": -64, "500 K": -62, "700 K": -60}, "D3(BJ)_dispersion's_part_of_PBE0's_value_kJ_per_mol": 2.1}, "barrier": {"path": "One step, in the reactant's spin, in which one molecule of the co-reactant binds to the centre, and passes a hydrogen to the leaving ligand's donor atom. No other mechanism was searched, and one may be faster. Any complex of the two reactants isn't calculated here. Where a Lewis acid meets a base such as NH3 or H2O, the barrier from their complex can be higher by 100 kJ/mol or more.", "search": "It's the lowest found in 16 tries with the learned potential OrbMol-v2, refined in PBE0-D3(BJ). Only the potential's own saddle, which lies close by, was followed downhill to both sides.", "check_against_measurements": "This kind of step is unchecked, as the check had no such case. A check on 9 measured activation energies (of β-hydride elimination from alkyls of B, Al and Ga, and of the decay of SiH4, Si2H6 and GeH4) missed its marks, as only 5 gave a saddle in PBE0. With ωB97M-V added for such saddles, 9 of the same cases give one, and ωB97M-V is off by a mean of 10 kJ/mol (6.3%), and most on Si2H6, whose saddle lies under its products. Its changes between like molecules are 83% off, and too few are clear for a verdict.", "from_the_separate_reactants_to_the_saddle_without_tunnelling": {"enthalpy_at_298_K_kJ_per_mol": {"ωB97M-V": 60.4, "PBE0-D3(BJ)": 51.1, "r²SCAN-D4": 39.7, "ωB97M(2)": 61.5, "CCSD(T)": 63.1, "ωB97M-V in PySCF": 53.3}, "agreement": "The 6 values agree on its sign. They span 23 kJ/mol, or 39% of ωB97M-V's.", "its_parts_kJ_per_mol": {"ωB97M-V electronic energy": 68.0, "spin–orbit shift": 0.0, "PBE0-D3(BJ) zero-point energy": -1.9, "heating to 298 K": -5.8}, "PBE0-D3(BJ)_entropy_at_298_K_J_per_mol_K": -149, "ωB97M-V_Gibbs_energy_at_1_bar_kJ_per_mol": {"298 K": 105, "500 K": 135, "700 K": 165}, "D3(BJ)_dispersion's_part_of_PBE0's_value_kJ_per_mol": -7.3}, "saddle_in_PBE0-D3(BJ)": {"imaginary_wavenumber_cm⁻¹": 1388, "breaking": [{"bond": "O–H", "length_Å": 1.254, "order": 0.37}, {"bond": "Ga–C", "length_Å": 2.182, "order": 0.41}], "forming": [{"bond": "C–H", "length_Å": 1.409, "order": 0.39}, {"bond": "Ga–O", "length_Å": 1.956, "order": 0.47}], "moving_hydrogen's_intrinsic_charge_e": 0.33, "centre's_intrinsic_charge_e": 0.98, "atoms_Å": "Ga 0.000 0.000 0.000; C 0.113 -1.094 -1.885; H -0.980 -0.991 -1.902; H 0.417 -0.754 -2.879; H 0.349 -2.151 -1.770; C -0.427 -1.068 1.554; H 0.210 -1.951 1.591; H -1.471 -1.379 1.524; H -0.268 -0.476 2.456; Cl -0.960 1.891 -0.425; O 1.883 0.226 -0.477; H 1.196 -0.382 -1.332; H 2.105 1.119 -0.754"}}, "rates": {"method": "Transition-state theory for this one path, with no tunnelling or recrossing, for a free precursor molecule in 100 Pa of the co-reactant. It's capped where the step or its reverse would outrun the collisions of hard spheres 5 Å across. Where the two bind by over about 90 kJ/mol, most of the precursor can be held as their complex, and reacts more slowly than this. It's the forward rate alone, in the high-pressure limit, so a small molecule at a reactor's pressure can be far slower, and a surface far faster. The rates aren't checked against measurements, and an error of 10 kJ/mol changes one 8-fold at 300 °C. The methods share their entropies, whose error can be tenfold too, and isn't in the spread.", "200 °C": {"log10_of_the_rate_per_s": {"ωB97M-V": -4.5, "PBE0-D3(BJ)": -3.4, "r²SCAN-D4": -2.2, "ωB97M(2)": -4.6, "CCSD(T)": -4.8}, "spread_across_methods_in_powers_of_ten": 2.6, "in_ωB97M-V": {"set_by": "the saddle", "ΔH_kJ_per_mol": 61, "log10_of_the_prefactor_of_exp(−ΔH/RT)_per_s": 2.2}}, "300 °C": {"log10_of_the_rate_per_s": {"ωB97M-V": -3.2, "PBE0-D3(BJ)": -2.4, "r²SCAN-D4": -1.3, "ωB97M(2)": -3.3, "CCSD(T)": -3.5}, "spread_across_methods_in_powers_of_ten": 2.1, "in_ωB97M-V": {"set_by": "the saddle", "ΔH_kJ_per_mol": 61, "log10_of_the_prefactor_of_exp(−ΔH/RT)_per_s": 2.4}}, "400 °C": {"log10_of_the_rate_per_s": {"ωB97M-V": -2.3, "PBE0-D3(BJ)": -1.6, "r²SCAN-D4": -0.7, "ωB97M(2)": -2.4, "CCSD(T)": -2.5}, "spread_across_methods_in_powers_of_ten": 1.8, "in_ωB97M-V": {"set_by": "the saddle", "ΔH_kJ_per_mol": 62, "log10_of_the_prefactor_of_exp(−ΔH/RT)_per_s": 2.5}}}, "species": [{"species": "GaMe2Cl", "name": "chlorodimethylgallium", "formula": "C2H6ClGa", "spin": "singlet", "starts_relaxed": {"by the learned potential": 16, "by DFT, until clearly higher": 1}, "in_PBE0-D3(BJ)": {"bonds_to_the_centre": [{"ligand": "Me", "count": 2, "distances_Å": {"Ga–C": 1.942}, "bond_order": 0.88, "relaxed_force_constant_N_per_m": 244, "ligand's_intrinsic_charge_e": -0.28}, {"ligand": "Cl", "count": 1, "distances_Å": {"Ga–Cl": 2.169}, "bond_order": 0.94, "relaxed_force_constant_N_per_m": 205, "ligand's_intrinsic_charge_e": -0.37}], "angles_degrees": {"C–Ga–C": [133], "C–Ga–Cl": [113]}, "centre's_charge_e": {"intrinsic": 0.92, "Bader": 1.39}, "dipole_moment_D": 2.95, "highest_filled_level_eV": -7.84, "orbital_gap_eV": 6.94, "zero_point_energy_kJ_per_mol": 191.0, "entropy_at_298_K_J_per_mol_K": 356, "strongest_harmonic_infrared_bands_[cm⁻¹,km/mol]": [[383, 60], [619, 42], [750, 32], [786, 71], [1230, 17]], "atoms_Å": "Ga 0.000 0.000 0.000; C 0.459 -0.712 -1.748; H -0.442 -0.772 -2.360; H 1.148 -0.028 -2.246; H 0.916 -1.699 -1.684; C 0.182 -0.686 1.807; H 0.639 -1.675 1.826; H -0.803 -0.737 2.275; H 0.790 0.001 2.398; Cl -0.910 1.967 -0.086"}}, {"species": "H2O", "name": "water", "formula": "H2O", "smiles": "O", "spin": "singlet"}, {"species": "GaMeCl(OH)", "name": "chloro(hydroxo)(methyl)gallium", "formula": "CH4ClGaO", "spin": "singlet", "starts_relaxed": {"by the learned potential": 24, "by DFT, until clearly higher": 3}, "in_PBE0-D3(BJ)": {"bonds_to_the_centre": [{"ligand": "Me", "count": 1, "distances_Å": {"Ga–C": 1.927}, "bond_order": 0.91, "relaxed_force_constant_N_per_m": 257, "ligand's_intrinsic_charge_e": -0.24}, {"ligand": "Cl", "count": 1, "distances_Å": {"Ga–Cl": 2.149}, "bond_order": 0.94, "relaxed_force_constant_N_per_m": 222, "ligand's_intrinsic_charge_e": -0.35}, {"ligand": "OH", "count": 1, "distances_Å": {"Ga–O": 1.77}, "bond_order": 0.89, "relaxed_force_constant_N_per_m": 384, "ligand's_intrinsic_charge_e": -0.43}], "angles_degrees": {"C–Ga–Cl": [123], "C–Ga–O": [124], "Cl–Ga–O": [114]}, "centre's_charge_e": {"intrinsic": 1.03, "Bader": 1.57}, "dipole_moment_D": 1.55, "highest_filled_level_eV": -8.67, "orbital_gap_eV": 7.8, "zero_point_energy_kJ_per_mol": 134.2, "entropy_at_298_K_J_per_mol_K": 345, "strongest_harmonic_infrared_bands_[cm⁻¹,km/mol]": [[396, 53], [408, 97], [712, 107], [861, 129], [3907, 62]], "atoms_Å": "Ga 0.000 0.000 0.000; C -1.258 -1.447 -0.190; H -2.273 -1.056 -0.112; H -1.131 -1.935 -1.155; H -1.109 -2.170 0.611; Cl 0.188 1.153 1.803; O 1.104 0.512 -1.285; H 1.666 1.247 -1.033"}}, {"species": "CH4", "name": "methane", "formula": "CH4", "smiles": "C", "spin": "singlet"}], "run_times": ["search over shapes, conformers and spins, with the learned potential OrbMol-v2, 4 runs (3 to 10 atoms): 13 to 26 s each on 4 vCPUs (AMD EPYC, Intel Xeon).", "PBE0-D3(BJ) relaxations and vibrations, in our DFT code, 4 runs (3 to 10 atoms): 7 to 143 s each on 4 vCPUs (AMD EPYC).", "single points in four functionals, with PBE0's charges and bond orders, in our DFT code, 5 runs (3 to 13 atoms): 13 to 111 s each on 4 vCPUs (AMD EPYC).", "CCSD(T) in a triple-zeta basis, and MP2 in a quadruple-zeta one, in our DFT code, 2 runs (8 to 10 atoms): 30 to 34 s each on 8 vCPUs (AMD EPYC).", "CCSD(T) in a triple-zeta basis, and MP2 in a quadruple-zeta one, in our DFT code, 2 runs (3 to 5 atoms): 3 to 5 s each on 4 vCPUs (AMD EPYC).", "search for the saddle point, with the learned potential OrbMol-v2 (13 atoms): 189 s on 4 vCPUs (AMD EPYC).", "PBE0-D3(BJ) saddle search and vibrations, in our DFT code (13 atoms): 112 s on 4 vCPUs (AMD EPYC).", "CCSD(T) in a triple-zeta basis, and MP2 in a quadruple-zeta one, in our DFT code (13 atoms): 55 s on 16 vCPUs (AMD EPYC)."]}